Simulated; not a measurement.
{"title": "A matched pair for the selective deposition of Si: SiH₃Cl, with no inhibitor, on bare Si and on Si₂N₂O", "precursor": "SiH₃Cl [chlorosilane]", "series": ["Selective deposition: each precursor, with no inhibitor, on two surfaces. The first is bare Si(100), with buckled dimers (p(2×2)), and the second is amorphous Si₂N₂O with 1.7 NH₂, 3.4 OH and 3.4 NH per nm²", "Selective deposition: SiH₃Cl [chlorosilane], with no inhibitor, on two surfaces. The first is bare Si(100), with buckled dimers (p(2×2)), and the second is each member in turn"], "method": "Plane-wave PAW DFT, on periodic slabs. Learned potentials quenched any glass and proposed the poses and paths, and r²SCAN+rVV10 refined the lowest, so it gives the structures, bond lengths and charges. The other functionals' energies are single points on those structures, with hybrids only where the slab has a gap. A lower pose or path may exist, and only a few sorts of first reaction were searched.", "known_errors": "Such calculations failed our test of whether they predict a measured selectivity. A kinetic rule, which we fixed beforehand, turned their energies into a call of growth on one surface, on the other, or with no selectivity. It was right for 22 of 50 published cases (44%), where always saying “no selectivity” is right for 25. Of the 25 selective cases it got 6 and had 3 backwards, and it called 9 of the other 25 selective. Where all the functionals agreed it was right for 19 of 38. On 24 further cases it got 11, as does that same guess. This tests the slabs, the energies and that rule together, and says nothing of any one energy's accuracy. The simpler comparisons of rates that are given here weren't tested themselves, and neither they nor the methods' agreement should be read as a forecast of whether or where a film grows. Each surface is one small, ideal patch, which is taken to stay as it is. A rate is that of the most reactive site that was found, however scarce, so a face with few such sites can seem as reactive as one with many. Steps, grain boundaries, dirt, later reactions, the precursor's decomposition in the gas and the growth of nuclei are left out, so a ratio of first steps' rates isn't a film's selectivity. This method's transition states missed our check against measurements: r²SCAN+rVV10 put 18 of 19, mostly of small molecules on silicon and metals, lower against the gas than experiments do, and was off by 0.38 eV on average (76% of their mean size, or 3.7 decades in a rate at 250 °C), and rev-vdW-DF2 by 0.30 eV (59%). A second check judged r²SCAN+rVV10's mean errors by pass marks that we fixed beforehand. Its measurements are mostly of small molecules, and its desorptions mostly of weakly bound ones, near 200 K. The 55 free-energy barriers to desorption from metals were 22% off, mostly too high, which passes, but is no better than guessing one value for all (rev-vdW-DF2 was 30% off, mostly too low, and misses). Without Au and Ag r²SCAN+rVV10's error is 32%, which would miss. The 31 on bare oxides and graphite were 18% off, which passes (rev-vdW-DF2 was 29% off, and misses). The 20 prefactors of desorption were 1.5 decades off, mostly too high, which only just passes, but is no better than guessing one value for all. The 16 free-energy barriers to a first reaction on metals were 26% off, mostly too low, which misses (rev-vdW-DF2 was 26% off, mostly too low, and misses). The 14 free-energy barriers to a layer's decomposition on metals were 51% off, mostly too high, which misses, and is no better than guessing one value for all (rev-vdW-DF2 was 50% off, and misses). The worst was four times too high, in a perfect layer that left its fragments no free site, and 3 more layers gave no value. The 10 chances that a precursor reacts at a collision were 4.2 decades off, too high in 8, which misses, and is no better than guessing one value for all (rev-vdW-DF2 was 4.0 decades off, too high in 8, and misses). About half of those references are our estimates from the dose that saturates a face, whereas the calculation is for its best site. The 12 chances that H₂ or CH₄ reacts at a collision with a metal were 1.6 decades off, too high in 12, which passes (rev-vdW-DF2 was 1.0 decades off, too high in 10, and passes). The 43 full layers' densities were 27% off, which misses. On metals the outcome was right for 42 of 43 molecules that react on heating, and 18 of 27 that leave whole, which misses. Another 5 of its slowest cases hadn't ended. No rate was checked for a precursor of Mo, Ru or Hf, on a native oxide, or for any precursor on a layer. The Si₂N₂O slab isn't in its lowest form. The values here count from the slab as it was prepared, unless they say otherwise.", "definitions": "Energies are electronic ones, in eV, with no zero-point term. A binding energy, a top and a reaction energy count from the surface and the molecule apart, and are negative where they lie lower. A reaction's top is its highest saddle, or what stands in for one, and its products may lie higher still. Its barrier is that top above the whole molecule's bound state, as it's given. No barrier was searched between that state and the gas or a path's start, so the desorption barrier is taken as the binding's size. A reaction's values are those of the site where its path was followed, and its product may lie lower at another. A table of the fastest reaction's rates takes each method's own fastest at each temperature. A star marks what is bound to the surface, and ·H a molecule or ligand that has taken up a hydrogen.", "rates": {"about": "Rates are by transition-state theory, from each named method's energies on r²SCAN+rVV10's structures, with a value for each temperature. The spread is the range of the methods' logarithms. rev-vdW-DF2 and optB88-vdW are close kin, so their agreement shows little. Gases are ideal, with their translation, rigid rotation, symmetry number and spin. Calculated vibrations are r²SCAN+rVV10's harmonic ones, of the whole molecule and of the surface's light atoms that it engages. A small imaginary one counts as real, and any under 50 cm⁻¹ is raised to that. Estimated vibrations come from a rule of ours, which turns a gas's rigid motions into soft vibrations and is fitted to calculated ones, so their prefactors are only typical ones. On 919 calculated states, most of them outside that fit, it misses the free energy's thermal part by 12% on average (about 13-fold in a rate at 280 °C), and by far more with bulky ligands, so it's shifted to match a like calculated state where there is one. Every site is taken to cover 0.2 nm², to match the calculated one, to ignore its neighbours and to trap each molecule that strikes it while it's empty. Desorption follows from that by detailed balance. “At once” marks a constant over kT/h, about 10¹³ s⁻¹, where this theory fails and no spread is given. A reaction's rate is how fast an unreacted site is converted for good, if that were its only reaction. A product can fall back until its by-product leaves, or until a further step uses it up, which is assumed to take a second. Only the time that a site spends unreacted is counted, so a rate can exceed that step's. The rate includes the wait for a molecule, so it can't exceed the collisions, and methods that all reach that limit may still differ on the barrier. Tunnelling, other conformers and a weakly bound molecule's free gliding are left out, so the spread isn't the whole error. These are single steps on an ideal face, and not rates of growth.", "celsius": [400, 500, 600], "pressures_Pa": {"precursor": 10}}, "surfaces": {"bare Si": {"is": "bare Si(100), with buckled dimers (p(2×2))", "note": "The p(2×2) buckling stands in for the real face's closely related c(4×2).", "slab's_band_edges_from_the_vacuum_eV": {"r²SCAN+rVV10": {"highest_filled": -5.35, "lowest_empty": -4.9}, "HSE06-D3(BJ)": {"highest_filled": -5.51, "lowest_empty": -4.7}}}, "Si₂N₂O": {"is": "amorphous Si₂N₂O with 1.7 NH₂, 3.4 OH and 3.4 NH per nm²", "note": "This is one patch of 1.2 nm² of one glass, whose sites differ from each other and from other patches'. Its top has tetrahedra that share an edge, which may be unusually reactive.", "slab's_band_edges_from_the_vacuum_eV": {"r²SCAN+rVV10": {"highest_filled": -5.58, "lowest_empty": -1.13}, "HSE06-D3(BJ)": {"highest_filled": -6.24, "lowest_empty": -1.03}}}}, "precursor_on_the_clean_surfaces": {"bare Si": {"cell": "1.18 nm², 72 atoms before the gas, 2×2 k-points and 510 eV", "doubts": ["Scissions were searched for within a row of dimers. One across the trough between two rows is given only if a pose fell that way, and its top might be lower, as one molecule's was by 0.25 eV."], "whole_molecule": {"held_by": "1 bond between its Cl and the face's Si", "shortest_distances_Å": {"its Cl to the face's Si": 2.62}, "binding_energy_eV": {"r²SCAN+rVV10": -0.48, "rev-vdW-DF2": -0.47, "optB88-vdW": -0.54, "HSE06-D3(BJ)": -0.62, "spread": "0.15 eV (31%)"}, "vibrations": "calculated", "desorption": {"log10_prefactor_per_second_at_500_C": 14.8, "log10_rate_constant_per_second": {"r²SCAN+rVV10": [12.5, 12.8, 13.0], "rev-vdW-DF2": [12.5, 12.8, 13.1], "optB88-vdW": [12.0, 12.4, 12.6], "HSE06-D3(BJ)": [11.4, 11.9, 12.2], "spread": [1.1, 0.9, 0.9]}}}, "fastest_reaction_by_r²SCAN+rVV10_at_500_C": {"equation": "SiH₃Cl → SiH₃* + Cl* (one of its paths)", "sort": "scission of its Si–Cl bond", "lengths_at_its_top_Å": {"Si–Cl, parting": 2.23, "Si–Si, forming": 2.92, "Cl–Si, forming": 2.32}, "barrier_eV": {"r²SCAN+rVV10": 0.16, "rev-vdW-DF2": 0.21, "optB88-vdW": 0.24}, "top_eV": {"r²SCAN+rVV10": -0.32, "rev-vdW-DF2": -0.27, "optB88-vdW": -0.3, "HSE06-D3(BJ)": -0.45, "spread": "0.18 eV (56%)"}, "reaction_energy_eV": {"r²SCAN+rVV10": -2.34, "rev-vdW-DF2": -2.15, "optB88-vdW": -2.24, "HSE06-D3(BJ)": -2.44, "spread": "0.29 eV (12%)"}, "vibrations": "calculated and estimated", "log10_prefactor_per_second_at_500_C": 11.8}, "log10_rate_of_the_fastest_reaction_per_site_per_second": {"r²SCAN+rVV10": [2.6, 2.3, 1.8], "rev-vdW-DF2": [2.2, 1.9, 0.8], "optB88-vdW": [2.5, 2.2, 1.3], "HSE06-D3(BJ)": [3.5, 3.1, 2.4], "spread": [1.3, 1.2, 1.6]}, "other_reactions": [{"equation": "SiH₃Cl → SiH₃* + Cl* (one of its paths)", "r²SCAN+rVV10": {"top_eV": -0.32, "reaction_energy_eV": -2.34}}]}, "Si₂N₂O": {"cell": "1.18 nm², 115 atoms before the gas, 1×1 k-points and 540 eV", "whole_molecule": {"held_by": "no bond or hydrogen bond, going by distances", "shortest_distances_Å": {"its Si to the face's N": 3.03}, "bader_charge_of_the_bound_molecule_e": -0.01, "binding_energy_eV": {"r²SCAN+rVV10": -0.45, "rev-vdW-DF2": -0.39, "optB88-vdW": -0.5, "HSE06-D3(BJ)": -0.52, "ωB97M-V": -0.49, "spread": "0.13 eV (29%)"}, "vibrations": "calculated", "desorption": {"log10_rate_constant_per_second": {"r²SCAN+rVV10": ["at once", "at once", "at once"], "rev-vdW-DF2": ["at once", "at once", "at once"], "optB88-vdW": [12.8, 13.1, "at once"], "HSE06-D3(BJ)": [12.7, 13.1, "at once"], "ωB97M-V": [12.9, "at once", "at once"]}}}, "fastest_reaction_by_r²SCAN+rVV10_at_500_C": {"equation": "O–H* + SiH₃Cl → O–SiH₃* + HCl", "sort": "exchange of its Cl with the face's O–H", "lengths_at_its_top_Å": {"O–H, parting": 0.97, "Si–Cl, parting": 2.28, "Si–O, forming": 1.95}, "barrier_eV": {"r²SCAN+rVV10": 0.65, "rev-vdW-DF2": 0.64, "optB88-vdW": 0.67, "HSE06-D3(BJ)": 0.63, "ωB97M-V": 0.68, "spread": "0.05 eV (8%)"}, "top_eV": {"r²SCAN+rVV10": 0.2, "rev-vdW-DF2": 0.26, "HSE06-D3(BJ)": 0.11, "ωB97M-V": 0.19}, "reaction_energy_with_the_by_product_in_the_gas_eV": {"r²SCAN+rVV10": -0.22, "rev-vdW-DF2": -0.2, "optB88-vdW": -0.29, "HSE06-D3(BJ)": -0.28, "ωB97M-V": -0.27, "spread": "0.09 eV (41%)"}, "vibrations": "calculated and estimated", "log10_prefactor_per_second_at_500_C": 11.8}, "log10_rate_of_the_fastest_reaction_per_site_per_second": {"r²SCAN+rVV10": [-1.9, -1.6, -1.3], "rev-vdW-DF2": [-2.3, -1.9, -1.6], "optB88-vdW": [-1.6, -1.3, -1.1], "HSE06-D3(BJ)": [-1.2, -1.0, -0.8], "ωB97M-V": [-1.8, -1.5, -1.3], "spread": [1.1, 0.9, 0.8]}, "other_reactions": [{"equation": "N–H* + SiH₃Cl → N–SiH₃* + HCl", "r²SCAN+rVV10": {"top_eV": 0.16, "reaction_energy_with_the_by_product_in_the_gas_eV": 0.39}, "notes_on_the_results": {"doubts": ["At its path's end the HCl has given its proton to another atom, so its desorption energy includes its forming again."]}}]}}, "comparison": {"about": "These are calculated steps on ideal slabs, and no forecast of whether or where a film grows, even where the methods agree. A rule that we built on such steps called 22 of 50 published cases of selective deposition rightly (44%), where always saying “no selectivity” gets 25. What follows comes from the same states as the rates above. The precursor's uptake is how often an empty site gains it for at least a second. Where the bound molecule stays that long, every collision is assumed to count, less any that a calculated saddle before that state turns back. Otherwise it's the collisions times the chance of its likeliest reaction that leaves its central atom there. It has a range where a product can fall back or carry that atom off, or where the whole molecule, if it ignored its neighbours, would fill most sites but leaves within a second, as the further step that uses that state up takes a second or no time. Where r²SCAN+rVV10 has a by-product leave within that second, its calculated exit is the further step, and gives no range.", "log10_of_the_precursor's_uptake_on_bare Si_over_that_on_Si₂N₂O": {"r²SCAN+rVV10": [4.5, 3.9, 3.1], "rev-vdW-DF2": [4.5, 3.8, "2.4 to 3.6"], "optB88-vdW": [4.1, 3.5, 2.4], "HSE06-D3(BJ)": [4.7, 4.1, 3.2], "spread": [0.6, 0.6, 1.2]}, "at_500_C": "By r²SCAN+rVV10, on bare Si the precursor is taken up by reacting (SiH₃Cl → SiH₃* + Cl* (one of its paths)), at about 10^2 s⁻¹. On Si₂N₂O the precursor is taken up by reacting (O–H* + SiH₃Cl → O–SiH₃* + HCl), at about 10^-2 s⁻¹. Its calculated uptake is at least tenfold faster on bare Si by all 4 methods."}, "run_times": {"about": "Measured hours of all the calculations that this pair draws on, most of which other records share. A card is a GPU.", "programs": ["dft", "dft", "PET-MAD-S 1.6.0", "simple-dftd3 1.7"], "r²SCAN+rVV10": {"core_hours": 77.45}, "rev-vdW-DF2": {"core_hours": 7.65}, "optB88-vdW": {"core_hours": 6.82}, "HSE06-D3(BJ)": {"core_hours": 23.77}, "ωB97M-V": {"core_hours": 68.33, "card_hours": 0.01}, "searches, and other runs": {"core_hours": 141.99, "card_hours": 0.13}}}